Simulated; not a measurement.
{"formula": "Mn3GeC", "space_group": "Cmcm", "property": "Bader charges", "method": {"name": "r²SCAN, with Bader's analysis of the density", "program": "our DFT code", "known_error": "In our tests on over 100 crystals, our DFT code's and VASP's mean charges of an element differed by 0.01 e in the median, and by about 0.3 e at most, in perchlorates, where our DFT code's match a calculation with all the electrons."}, "notes": ["Sites are numbered by element in the order of the structure's list, and are given only where an element's atoms differ by 0.05 e or more.", "A range is over the atoms of one site, which the magnetic order or its distortion makes unlike.", "A Bader charge is not an oxidation state: in a salt it's usually smaller, and in an alloy it also counts how the atoms share the space.", "Our own script averages the atoms' charges, and gives any maximum of the density on a bond between two like atoms of a non-metal or metalloid to those atoms.", "Electrons between the atoms, as in an electride, count as an atom's unless the density has a maximum there.", "The remaining notes are on the crystal's structure and ground state.", "r²SCAN can give a metal moments that are too large, or that the real one lacks, and can choose the wrong order."], "caution": "The crystal's structure or ground state is in some doubt; see the notes after the results.", "structure": {"cell": {"a": 2.95, "b": 10.315, "c": 7.769}, "sites": [["Mn", "4c", 0, 0.0405, 0.25], ["Mn", "8f", 0, 0.3725, 0.0372], ["Ge", "4c", 0, 0.7494, 0.25], ["C", "4a", 0, 0, 0]], "relaxed_in": "r²SCAN", "starting_structure": "a calculated one from the Open Quantum Materials Database"}, "values": {"mean_charges_e": {"Mn": 0.74, "Ge": -0.73, "C": -1.49}, "charges_of_unlike_sites_e": {"C": {"from": -1.52, "to": -1.47}}, "mean_basin_volumes_Å3": {"Mn": 10.6, "Ge": 17.4, "C": 9.9}}, "ground_state": {"method": "r²SCAN", "program": "our DFT code", "energy_above_hull_meV_per_atom": 0, "magnetic_order": "antiferromagnetic"}, "notes_on_the_results": {"notes": ["The remaining notes are on the crystal's structure and ground state.", "In its magnetic order, a distortion shifts atoms by up to 0.03 Å, which is averaged out in the structure that is given."]}, "run_times": {"this_property": ["Our DFT code, r²SCAN single point with Bader charges (20 atoms, 432 k-points, spin-polarised): 1.9 min on 16 vCPUs (Intel Xeon)."]}}